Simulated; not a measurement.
{"formula": "Mg2Pb", "space_group": "Fm-3m", "property": "the gap in a hybrid whose share of exact exchange follows the crystal's screening", "method": {"name": "a dielectric-dependent hybrid, starting from the crystal as relaxed in r²SCAN", "program": "dft", "run_in": "DD-r²SCANH", "by_quantity": ["band gap: DD-r²SCANH; without spin–orbit coupling, which may invert its bands"], "in_general": "DD-r²SCANH is r²SCAN with a share 1/ε∞ of exact exchange at every range. Elements beyond Ni bring spin–orbit coupling, except beside some lanthanides. Zero-point motion, narrowing wide gaps by up to 1 eV, is omitted. Allowing for both, over 39 solids (Riemelmoser et al., 2026, Nat. Commun. 17, 8323) its mean error was 0.1 eV for gaps under 4.5 eV and 0.4 above. HSE06 rivals it only below 2 eV. The DFT code gives the permittivity and the levels, and our own scripts find the band edges among them.", "caveats": ["This hybrid has no fitted number, but its authors chose r²SCAN as its base by agreement with measured band gaps, and this crystal may have been among those compared."]}, "notes": ["The DFT code calculated the crystal as relaxed in r²SCAN, with no atom moved, in the dielectric-dependent hybrid DD-r²SCANH, which here is r²SCAN with 5.3% exact exchange at every range.", "That share is the inverse of the electronic permittivity, which by perturbation theory in r²SCAN is 18.8."], "values": {"band_gap_by_DD-r²SCANH_in_eV": null, "excess_of_the_least_direct_gap_over_the_band_gap_by_DD-r²SCANH_in_eV": null, "electronic_permittivity_by_r²SCAN": 18.81}, "structure": {"cell": {"a": 6.828}, "sites": [["Mg", "8c", 0.25, 0.25, 0.25], ["Pb", "4a", 0, 0, 0]], "relaxed_in": "r²SCAN", "starting_structure": "a measured one from the Crystallography Open Database"}, "notes_on_the_results": {"notes": ["Band gap in DD-r²SCANH, without spin–orbit coupling: 0.43 eV, indirect, from Γ to X. The least direct gap is 0.83 eV, at Γ.", "The gap with the coupling isn't given. The coupling leaves r²SCAN with little or no gap, so this calculation can't rule out that it inverts the bands, which this hybrid would misjudge."]}, "run_times": {"this_calculation": ["r²SCAN DFPT permittivity and Born charges with their ground state (3 atoms, 8×8×8 k-mesh, 10×10×10 non-uniform k-mesh for the field's response in a reduced basis): 1.8 min on 4 vCPUs (Intel Xeon).", "r²SCAN-based global hybrid single point (3 atoms, 6×6×6 k-mesh): 12 s on 16 vCPUs (Intel Xeon).", "r²SCAN-based global hybrid single point with band energies, 2 runs (3 atoms, 6×6×6 k-mesh, bands at 2 k-points): 9 to 10 s each on 16 vCPUs (Intel Xeon).", "r²SCAN+SOC single point with band energies (3 atoms, 5×5×5 k-mesh, with a search for the band edges over many further k-points): 26 s on 4 vCPUs (Intel Xeon).", "Together these used 17 vCPU-minutes."]}}